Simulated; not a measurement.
{"formula": "Mg30ZnNbO32", "space_group": "P4/mmm", "property": "orbital make-up of the electronic states", "method": {"name": "r²SCAN, with Löwdin's projections of the states", "program": "our DFT code", "known_error": "In our tests on 61 crystals, our DFT code and VASP agreed within 0.05 eV on a centre and 1 point on a share nine times in ten, but another choice of orbitals often changes a share by 10 to 60% of itself, and typically moves a centre by 0.1 eV, or by 0.3 for an early metal's d and 0.7 for a metal's p."}, "notes": ["Our DFT code projects the states on free atoms' orbitals, made orthogonal by Löwdin's method, and our own script averages over energy, so counts and shares are approximate.", "A shell's centre is the mean energy of the middle 80% of its filled states, over all its element's atoms, and its marks are the means around their 10% and 90% points. Its count includes its share of the bonds, so a formally empty shell has one too.", "What a shell has below the lowest energy that is counted, as in the 2s bands of N, O and F, is left out, so its count can be short.", "In our tests against measurement (in arXiv:1505.05245 and arXiv:2007.11150), r²SCAN put the d states of Zn and Cd 1.6 to 3.2 eV too high.", "Energies are from the valence-band top, and states are counted down to −12 eV, or −17 for Zn 3d. A shell may have gaps between its marks, so its centre is a mean and needn't be a level. Weight in a distant band can pull a mark far out, and the centre too.", "The shares of the highest filled and the lowest empty state are means over any states that are degenerate with them. Those within 0.3 eV can differ, since a flatter band nearby can outweigh that state.", "The remaining notes are on the crystal's structure and ground state.", "r²SCAN can choose the wrong magnetic order, or give one to a crystal that really has none."], "caution": "Some of these results are doubtful; see the notes after them.", "values": {"filled_shells": {"Zn 3d": {"electrons_per_atom": 9.9, "centre_eV": -7.91, "lower_mark_eV": -8.7, "upper_mark_eV": -5.4}, "Nb 4d": {"electrons_per_atom": 3.9, "centre_eV": -2.25, "lower_mark_eV": -7.9, "upper_mark_eV": 0.0}, "O 2p": {"electrons_per_atom": 5.5, "centre_eV": -5.9, "lower_mark_eV": -7.9, "upper_mark_eV": -4.6}}, "shares_within_0.3_eV_of_the_valence_band_top_percent": {"Nb 4d": 80, "O 2p": 17, "the rest": 3}, "shares_within_0.3_eV_of_the_conduction_band_bottom_percent": {"O 2p": 4, "Nb 4d": 1, "the rest": 96}, "shares_of_the_highest_filled_state_percent": {"Nb 4d": 80, "O 2p": 17, "the rest": 3}, "shares_of_the_lowest_empty_state_percent": {"O 2p": 1, "Nb 4d": 1, "the rest": 98}, "other_spins_edge_below_the_valence_band_top_eV": 3.76, "other_spins_edge_above_the_conduction_band_bottom_eV": 0.11, "top_and_bottom_have_opposite_spins": false}, "structure": {"cell": {"a": 8.454, "c": 8.448}, "sites": [["Mg", "1a", 0, 0, 0], ["Mg", "1b", 0, 0, 0.5], ["Mg", "2e", 0, 0.5, 0.5], ["Mg", "2f", 0, 0.5, 0], ["Mg", "4j", 0.2499, 0.2499, 0], ["Mg", "4k", 0.248, 0.248, 0.5], ["Mg", "8s", 0.2498, 0, 0.2497], ["Mg", "8t", 0.2477, 0.5, 0.2478], ["Zn", "1c", 0.5, 0.5, 0], ["Nb", "1d", 0.5, 0.5, 0.5], ["O", "2g", 0, 0, 0.2497], ["O", "2h", 0.5, 0.5, 0.2385], ["O", "4i", 0, 0.5, 0.2488], ["O", "4l", 0.2492, 0, 0], ["O", "4m", 0.2483, 0, 0.5], ["O", "4n", 0.2448, 0.5, 0], ["O", "4o", 0.2376, 0.5, 0.5], ["O", "8r", 0.2504, 0.2504, 0.25]], "relaxed_in": "r²SCAN", "starting_structure": "a calculated one from the Materials Project"}, "ground_state": {"method": "r²SCAN", "program": "our DFT code", "energy_above_hull_meV_per_atom": 64, "magnetic_order": "ferromagnetic", "kind_of_order_is_decided_in_this_method": false}, "notes_on_the_results": {"notes": ["The rest of the states lies in shells that aren't named, such as most elements' outer s, or in no orbital, as between the atoms. At the conduction-band bottom it is so large that the named shells are a poor description. Most metals' empty p shells aren't projected on, so their neighbours' counts and shares take in part of that weight.", "The remaining notes are on the crystal's structure and ground state.", "The magnetic order is undecided, since the lowest states are too close to rank with confidence. The spins lie 8.4 Å or more apart and hardly couple, so they would be paramagnetic at all but the lowest temperatures.", "The gap depends on the order: in r²SCAN and on the same k-points, another state, with opposed spins and no net moment, has a gap that is 0.08 eV wider.", "Without a U, the gap in r²SCAN of a compound with moments on an open d shell can be several times too narrow."]}, "run_times": {"this_property": ["Our DFT code, r²SCAN single point with density of states (64 atoms, 3×3×3 k-mesh, 7×7×7 k-mesh for the density of states, spin-polarised): 76 s on 16 vCPUs (AMD EPYC)."]}}